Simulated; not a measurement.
{"formula": "Ni3Pd2AuSe8", "space_group": "R3m", "property": "Mössbauer parameters", "of": {"nucleus": "197Au"}, "method": {"name": "r²SCAN", "program": "dft", "known_error": "Those of linear gold(I) were 11 to 38% too small, and those of square-planar gold(III) up to 1.9 mm/s off, most of all where the measured one is near zero. These runs use the DFT code's usual PAW data, as the ground state did."}, "notes": ["The hyperfine field rests on the calculated magnetic order, leaves out its orbital and dipolar parts, which can be as large, and isn't given as a value. It has hardly been tested at this nucleus, and may be several times off.", "Spin–orbit coupling is left out, which can move the gradients at and beside Au. In our tests it moved some heavy elements' by next to nothing, and Bi's in Bi₂Se₃ by over half.", "The gradients are those of the magnetic state, whose order, uneven filling of the orbitals or slight distortion can give a site a gradient or an asymmetry that the structure's symmetry forbids.", "The remaining notes are on the crystal's structure and ground state.", "Without a U, r²SCAN can turn an insulating sulfide or selenide with moments into a metal, as r²SCAN did GaV₄S₈ in our tests, though most such metals had no gap in HSE06 either."], "caution": "The crystal's structure or ground state is in some doubt; see the notes after the results.", "structure": {"cell": {"a": 7.225, "c": 18.318}, "sites": [["Ni", "9b", 0.1652, 0.8348, 0], ["Pd", "3a", 0, 0, 0.166], ["Pd", "3a", 0, 0, 0.7955], ["Au", "3a", 0, 0, 0.5345], ["Se", "3a", 0, 0, 0.3988], ["Se", "3a", 0, 0, 0.9311], ["Se", "9b", 0.1494, 0.8506, 0.2585], ["Se", "9b", 0.1813, 0.8187, 0.7421]], "relaxed_in": "r²SCAN", "starting_structure": "a calculated one from the Alexandria database"}, "values": {"sites": {"Au": {"isomer_shift_mm_per_s": null, "quadrupole_splitting_mm_per_s": -0.92, "Vzz_1e21_V_per_m2": -8.63, "asymmetry": 0, "Vzz_axis": "along c (towards a neighbouring Se)", "contact_hyperfine_field_T": null}}}, "ground_state": {"method": "r²SCAN", "program": "dft", "energy_above_hull_meV_per_atom": 34, "magnetic_order": "ferromagnetic", "kind_of_order_is_decided_in_this_method": false}, "notes_on_the_results": {"notes": ["The parameters are for atoms at rest. Velocities are for the γ ray of 77.3 keV. The splitting has the sign of eQVzz, for the ground level's tabulated quadrupole moment Q of +547 mb (Stone, IAEA, INDC(NDS)-0833, 2021).", "At Au the isomer shift comes out as +0.42 mm/s.", "At Au, a coarser mesh of k-points changes the quadrupole splitting by 0.08 mm/s.", "At Au the calculation gives a contact hyperfine field of +79.4 T, counted as positive along the crystal's net spin moment.", "By Löwdin's projections in the DFT code, Au's d orbitals hold 9.62 electrons, and dxy + dx²−y² − (dxz + dyz)/2 − dz² is +0.01, with z along the axis of Vzz. These counts move charge from anions to cations, so they compare only between sites with like neighbours, and to about 0.03 electron. A positive imbalance makes Vzz more positive, but uneven p orbitals, which aren't counted, often outweigh it.", "The isomer shift is against a source in Pt, from the density at the nucleus by a straight line that is fitted to the measured shifts of 12 sites. It misses those by nearly a fifth of their range, so the shift isn't given as a value.", "The remaining notes are on the crystal's structure and ground state.", "The magnetic order is undecided, since the lowest states are too close to rank with confidence. DFT often gives a metal weak moments that the real one lacks, so this one's may not be real."]}, "run_times": {"this_property": ["r²SCAN single point with electric field gradients (14 atoms, 9×9×9 k-mesh, spin-polarised): 1.8 min on 16 vCPUs (Intel Xeon).", "r²SCAN single point with electric field gradients on a coarser k-mesh as a check (14 atoms, 7×7×7 k-mesh, spin-polarised): 7.2 min on 4 vCPUs (Intel Xeon).", "r²SCAN single point (14 atoms, 7×7×7 k-mesh, spin-polarised): 2.0 min on 16 vCPUs (Intel Xeon).", "Together these used 90 vCPU-minutes."]}}